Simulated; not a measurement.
{"formula": "Rb4RhO4", "space_group": "I4/m", "property": "altermagnetism and spin splitting", "method": {"name": "r²SCAN", "program": "dft", "known_error": "Its classing of a given order agreed with a second analysis for all 137 antiferromagnets in our tests, so it is as sure as the calculated order and structure."}, "notes": ["The remaining notes are on the crystal's structure and ground state.", "r²SCAN can choose the wrong magnetic order, or give one to a crystal that really has none."], "caution": "The crystal's structure or ground state is in some doubt; see the notes after the results.", "structure": {"cell": {"a": 10.026, "c": 4.225}, "sites": [["Rb", "8h", 0.2474, 0.4027, 0], ["Rh", "2a", 0, 0, 0], ["O", "8h", 0.0769, 0.1751, 0]], "relaxed_in": "r²SCAN", "starting_structure": "a calculated one, made by putting other elements into a structure from the Materials Project or the Crystallography Open Database and relaxing it with the learned potential PET-OMat"}, "values": {"is_altermagnet": false, "largest_spin_moment_within_a_sphere_μB": 1.33}, "ground_state": {"method": "r²SCAN", "program": "dft", "energy_above_hull_meV_per_atom": 0, "magnetic_order": "antiferromagnetic"}, "notes_on_the_results": {"notes": ["In the calculated order, spins are opposed in all of the Rh–Rh pairs at 4.22 Å. The real crystal's pattern can be another.", "It isn't an altermagnet, since a translation takes one spin's atoms to the other's, which makes the two spins' bands the same at every k-point. None of the orders that were searched is one.", "The remaining notes are on the crystal's structure and ground state.", "Without a U, the gap in r²SCAN of a compound with moments on an open d shell can be several times too narrow.", "The ground state leaves out spin–orbit coupling, which is strong on Rh, and can change or remove the moments, and with them the order and any gap."]}}